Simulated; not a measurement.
{"film": "amorphous In–Ga–Zn oxide (In:Ga:Zn = 10:1:1)", "defect": "none", "method": "Plane-wave PAW DFT in VASP 6.6.1, with the potentials In_d, Ga_d_GW, Zn, O and H, at 450 eV, in a periodic amorphous cell of about 72 metal atoms, made self-consistent at the one k-point (¼, ¼, ¼). Each run begins with a rough one in PBEsol, which in a charged cell gives a BRMIX warning, as it starts from neutral atoms. Every run is a single point at a structure that r²SCAN relaxed in our DFT code, in a cell that a learned potential had quenched. r²SCAN and LAK are meta-GGAs, and HSE06 is a screened hybrid. A shift is a core electron's binding energy, as XPS sees it, less its element's mean in the perfect cell. An initial-state shift has no hole, and is that of the depth of r²SCAN's 1s level, for the metals too. A shift with the hole comes from the cost in total energy of taking an electron from one atom's O 1s, In 3d, Ga 2p or Zn 2p shell and out of the cell, while the valence electrons relax, without spin, and the atoms and the other core electrons are held. That cost less the 1s level's depth is set against its mean over eight O, or two atoms of that metal, drawn at random from the perfect cell, and the difference is added to the initial-state shift. So a cell's drawn atoms of one element have the same mean shift in every method, and the methods' agreement on the metals is partly by construction. The crystals were relaxed in r²SCAN in VASP, and then run likewise. In, Ga and Zn count as bonded to O within 2.65, 2.35 and 2.5 Å, and to H within 2.45, 2.2 and 2.25, and H to O within 1.3.", "film's_making": "The film is modelled by 7 cubic, periodic and stoichiometric cells of 177 atoms, with no surface and no hydrogen of their own. A learned potential cooled each from a melt, at 30 K/ps from 1,900 to 700 K, at no pressure. Most compositions were cooled more slowly, but those like this one then tend to crystallise. 1 more of this film's cells was dropped for beginning to crystallise. r²SCAN relaxed the cells to zero pressure, though a cube keeps a shear stress of about 1 GPa, and aged them: it put a vacancy (neutral, and +2) or a proton at each O, or a hydride beside each metal atom, relaxed, undid that and relaxed again, and kept any form that was over 0.04 eV lower with no O–O or metal–metal bond. A wider search can still find lower ones. A sputtered or ALD film isn't made so, and its structure may differ.", "known_errors": "An initial-state shift can have the wrong sign beside a defect: in our first 450 or so defects, r²SCAN's hole added 0.4 to 1.0 eV at a hydroxyl, and took 0.3 to 1.0 eV from a metal with trapped electrons, 0.2 ± 0.1 from a hydride's metal and 0.1 ± 0.2 from an O beside a vacancy. Beside a charged defect that was alone, with no free carriers, the shifts would be roughly 0.2 eV higher for each positive charge and lower for each negative one, which can be 100% of them, and that isn't added. The few drawn atoms leave the zero of the shifts with a hole unsure by about 0.04 eV, or 8% of a shift of 0.5 eV. In five defects' cells, a cutoff of 600 eV or four k-points moved r²SCAN's shifts by at most 0.01 eV, or 2% of their mean size. Between gases, such shifts were within about 5% of those of PySCF with all electrons, though each metal had only two or three gases. No larger cell was tried, and no second code has repeated a film.", "lab_check": "Against hydroxyls' measured O 1s shifts in eight crystalline hydroxides and oxyhydroxides, r²SCAN's were 14% (0.16 eV) off on average, mostly too small, which passes our bar of 25%. LAK's and HSE06's were 12% off. In amorphous InGaZnO₄, ZnGa₂O₄ and ZnAl₂O₄, seven separations of O 1s from a metal's line, less the same in that metal's own oxide, were 92% (0.23 eV) off in r²SCAN, which misses that bar, though the sources themselves scatter by 0.1 to 0.3 eV. The shifts of metal–metal bonds in GaSe and InSe had the right sign and were 33% too small, but are too few for a test. No shift at a vacancy or a hydride was checked.", "summary_of": "XPS shifts", "density_g/cm³": 6.57, "cells": 7, "the Ga 2p shift of an atom drawn at random, with the hole, in eV": {"values": 14, "mean": {"r²SCAN": 0.02, "LAK": 0.02, "HSE06": 0.02}, "standard_deviation": {"r²SCAN": 0.2, "LAK": 0.2, "HSE06": 0.2}, "least": {"r²SCAN": -0.33, "LAK": -0.35, "HSE06": -0.34}, "most": {"r²SCAN": 0.45, "LAK": 0.43, "HSE06": 0.46}, "mean_by_the_atom's_neighbours,_or_for_a_hydroxyl's_H_by_its_O's": {"4 O (9 values)": {"r²SCAN": 0.03, "LAK": 0.02, "HSE06": 0.03}, "5 O (5 values)": {"r²SCAN": 0.0, "LAK": 0.02, "HSE06": 0.0}}}, "the In 3d shift of an atom drawn at random, with the hole, in eV": {"values": 14, "mean": {"r²SCAN": 0.05, "LAK": 0.05, "HSE06": 0.05}, "standard_deviation": {"r²SCAN": 0.17, "LAK": 0.17, "HSE06": 0.18}, "least": {"r²SCAN": -0.27, "LAK": -0.27, "HSE06": -0.28}, "most": {"r²SCAN": 0.32, "LAK": 0.32, "HSE06": 0.32}, "mean_by_the_atom's_neighbours,_or_for_a_hydroxyl's_H_by_its_O's": {"5 O (6 values)": {"r²SCAN": 0.11, "LAK": 0.11, "HSE06": 0.12}, "6 O (8 values)": {"r²SCAN": 0.01, "LAK": 0.02, "HSE06": 0.01}}}, "the O 1s shift of an atom drawn at random, with the hole, in eV": {"values": 56, "mean": {"r²SCAN": 0.03, "LAK": 0.03, "HSE06": 0.03}, "standard_deviation": {"r²SCAN": 0.37, "LAK": 0.38, "HSE06": 0.38}, "least": {"r²SCAN": -0.81, "LAK": -0.85, "HSE06": -0.84}, "most": {"r²SCAN": 1.23, "LAK": 1.25, "HSE06": 1.26}, "mean_by_the_atom's_neighbours,_or_for_a_hydroxyl's_H_by_its_O's": {"In2Ga (5 values)": {"r²SCAN": 0.22, "LAK": 0.25, "HSE06": 0.23}, "In2Zn (3 values)": {"r²SCAN": -0.25, "LAK": -0.28, "HSE06": -0.28}, "In3 (14 values)": {"r²SCAN": -0.32, "LAK": -0.32, "HSE06": -0.33}, "In3Ga (7 values)": {"r²SCAN": 0.22, "LAK": 0.22, "HSE06": 0.22}, "In3Zn (6 values)": {"r²SCAN": 0.22, "LAK": 0.22, "HSE06": 0.23}, "In4 (19 values)": {"r²SCAN": 0.09, "LAK": 0.09, "HSE06": 0.09}}}, "the Zn 2p shift of an atom drawn at random, with the hole, in eV": {"values": 14, "mean": {"r²SCAN": -0.05, "LAK": -0.05, "HSE06": -0.05}, "standard_deviation": {"r²SCAN": 0.27, "LAK": 0.28, "HSE06": 0.27}, "least": {"r²SCAN": -0.55, "LAK": -0.59, "HSE06": -0.57}, "most": {"r²SCAN": 0.42, "LAK": 0.44, "HSE06": 0.43}, "mean_by_the_atom's_neighbours,_or_for_a_hydroxyl's_H_by_its_O's": {"4 O (8 values)": {"r²SCAN": 0.01, "LAK": 0.0, "HSE06": 0.01}, "5 O (6 values)": {"r²SCAN": -0.13, "LAK": -0.11, "HSE06": -0.12}}}, "the binding energy of O 1s less Ga 2p's, less the same in crystalline β-Ga₂O₃, in eV": {"values": 7, "mean": {"r²SCAN": -0.47, "LAK": -0.45, "HSE06": -0.45}, "standard_deviation": {"r²SCAN": 0.09, "LAK": 0.09, "HSE06": 0.09}, "least": {"r²SCAN": -0.58, "LAK": -0.56, "HSE06": -0.54}, "most": {"r²SCAN": -0.34, "LAK": -0.33, "HSE06": -0.32}}, "the binding energy of O 1s less In 3d's, less the same in crystalline In₂O₃, in eV": {"values": 7, "mean": {"r²SCAN": -0.09, "LAK": -0.09, "HSE06": -0.1}, "standard_deviation": {"r²SCAN": 0.06, "LAK": 0.05, "HSE06": 0.06}, "least": {"r²SCAN": -0.16, "LAK": -0.15, "HSE06": -0.18}, "most": {"r²SCAN": -0.01, "LAK": -0.02, "HSE06": -0.03}}, "the binding energy of O 1s less Zn 2p's, less the same in crystalline ZnO, in eV": {"values": 7, "mean": {"r²SCAN": -0.55, "LAK": -0.51, "HSE06": -0.48}, "standard_deviation": {"r²SCAN": 0.11, "LAK": 0.12, "HSE06": 0.12}, "least": {"r²SCAN": -0.68, "LAK": -0.64, "HSE06": -0.65}, "most": {"r²SCAN": -0.34, "LAK": -0.31, "HSE06": -0.29}}}